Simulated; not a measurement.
{"series": "Ions by the loss of Cl from SbF₃₋ₙClₙ, in the gas", "what_changes": "the number of F ligands that Cl replaces, n", "about": "These values are gathered from the members' own records, and the series may have further members that aren't given here. A pair of members is compared in the methods that have both. The methods disagree on it if two put it in opposite orders, each by more than any stated margin, and it's otherwise too close to tell if one is within that margin. Signs are counted likewise. A percentage is null where the mean size is within the margin. Agreement between methods doesn't show that they're right.", "quantities": [{"quantity": "the threshold at 0 K of dissociative attachment, with the electron on what is lost, in eV", "methods_and_checks": ["A threshold is the least energy that an electron has to bring for the parts at rest, with no barrier or resonance calculated, and a negative one means that the step gives out energy. Single points in PySCF, in a triple-zeta basis with diffuse functions (quadruple zeta for CCSD(T)), on ωB97X-D3(BJ) structures, with a shared spin–orbit shift and, unless the value is vertical, zero-point energy. A member may never have been made. Each ion has the lowest form that any start reached. Other isomers weren't searched for, and may lie lower. Thresholds of attachment aren't checked against measurements."], "members": [{"member": "e⁻ + SbF2Cl → SbF2 + Cl⁻", "ωB97M-V": 0.01, "PBE0-D3(BJ)": 0.09, "r²SCAN-D4": 0.09, "B2GP-PLYP-D3(BJ)": 0.06, "CCSD(T)": 0.1}, {"member": "e⁻ + SbFCl2 → SbFCl + Cl⁻", "ωB97M-V": -0.12, "PBE0-D3(BJ)": -0.04, "r²SCAN-D4": -0.05, "B2GP-PLYP-D3(BJ)": -0.07, "CCSD(T)": -0.04}], "agreement": {"margin": 0.05, "all methods": {"on_each_member's_sign": {"agree": 0, "disagree": 0, "too_close_to_tell": 2}, "on_each_pair's_order": {"agree": 1, "disagree": 0}}, "PBE0-D3(BJ) against ωB97M-V": {"on_each_member's_sign": {"agree": 0, "disagree": 0, "too_close_to_tell": 2}, "on_each_pair's_order": {"agree": 1, "disagree": 0}, "mean_difference": 0.08, "mean_absolute_difference_as_percent_of_the_mean_size": 123.1, "mean_absolute_difference_in_changes_between_members_as_percent_of_their_mean_size": 0.0}, "r²SCAN-D4 against ωB97M-V": {"on_each_member's_sign": {"agree": 0, "disagree": 0, "too_close_to_tell": 2}, "on_each_pair's_order": {"agree": 1, "disagree": 0}, "mean_difference": 0.075, "mean_absolute_difference_as_percent_of_the_mean_size": 115.4, "mean_absolute_difference_in_changes_between_members_as_percent_of_their_mean_size": 7.7}, "B2GP-PLYP-D3(BJ) against ωB97M-V": {"on_each_member's_sign": {"agree": 1, "disagree": 0, "too_close_to_tell": 1}, "on_each_pair's_order": {"agree": 1, "disagree": 0}, "mean_difference": 0.05, "mean_absolute_difference_as_percent_of_the_mean_size": 76.9, "mean_absolute_difference_in_changes_between_members_as_percent_of_their_mean_size": 0.0}, "CCSD(T) against ωB97M-V": {"on_each_member's_sign": {"agree": 0, "disagree": 0, "too_close_to_tell": 2}, "on_each_pair's_order": {"agree": 1, "disagree": 0}, "mean_difference": 0.085, "mean_absolute_difference_as_percent_of_the_mean_size": 130.8, "mean_absolute_difference_in_changes_between_members_as_percent_of_their_mean_size": 7.7}}}, {"quantity": "the threshold at 0 K of dissociative ionisation, in eV", "methods_and_checks": ["A threshold is the least energy that an electron has to bring for the parts at rest, with no barrier or resonance calculated, and a negative one means that the step gives out energy. Single points in PySCF, in a triple-zeta basis with diffuse functions (quadruple zeta for CCSD(T)), on ωB97X-D3(BJ) structures, with a shared spin–orbit shift and, unless the value is vertical, zero-point energy. A member may never have been made. Each ion has the lowest form that any start reached. Other isomers weren't searched for, and may lie lower. The check that follows covers only the members that are marked as within it. On 16 measured thresholds of dissociative ionisation (of halomethanes, three hydrides and three carbonyls), ωB97M-V is off by a mean of 0.25 eV (2.1%), which passes the limit of 3% that was set beforehand, as do its trends."], "members": [{"member": "e⁻ + SbF2Cl → SbF2⁺ + Cl + 2 e⁻", "ωB97M-V": 12.26, "PBE0-D3(BJ)": 12.31, "r²SCAN-D4": 12.37, "B2GP-PLYP-D3(BJ)": 12.19, "CCSD(T)": 12.21}, {"member": "e⁻ + SbFCl2 → SbFCl⁺ + Cl + 2 e⁻", "ωB97M-V": 11.93, "PBE0-D3(BJ)": 11.97, "r²SCAN-D4": 12.01, "B2GP-PLYP-D3(BJ)": 11.87, "CCSD(T)": 11.89}], "agreement": {"margin": 0.05, "all methods": {"on_each_member's_sign": {"agree": 2, "disagree": 0}, "on_each_pair's_order": {"agree": 1, "disagree": 0}}, "PBE0-D3(BJ) against ωB97M-V": {"on_each_member's_sign": {"agree": 2, "disagree": 0}, "on_each_pair's_order": {"agree": 1, "disagree": 0}, "mean_difference": 0.045, "mean_absolute_difference_as_percent_of_the_mean_size": 0.4, "mean_absolute_difference_in_changes_between_members_as_percent_of_their_mean_size": 3.0}, "r²SCAN-D4 against ωB97M-V": {"on_each_member's_sign": {"agree": 2, "disagree": 0}, "on_each_pair's_order": {"agree": 1, "disagree": 0}, "mean_difference": 0.095, "mean_absolute_difference_as_percent_of_the_mean_size": 0.8, "mean_absolute_difference_in_changes_between_members_as_percent_of_their_mean_size": 9.1}, "B2GP-PLYP-D3(BJ) against ωB97M-V": {"on_each_member's_sign": {"agree": 2, "disagree": 0}, "on_each_pair's_order": {"agree": 1, "disagree": 0}, "mean_difference": -0.065, "mean_absolute_difference_as_percent_of_the_mean_size": 0.5, "mean_absolute_difference_in_changes_between_members_as_percent_of_their_mean_size": 3.0}, "CCSD(T) against ωB97M-V": {"on_each_member's_sign": {"agree": 2, "disagree": 0}, "on_each_pair's_order": {"agree": 1, "disagree": 0}, "mean_difference": -0.045, "mean_absolute_difference_as_percent_of_the_mean_size": 0.4, "mean_absolute_difference_in_changes_between_members_as_percent_of_their_mean_size": 3.0}}}, {"quantity": "the threshold at 0 K of dissociative attachment, with the electron on what remains, in eV", "methods_and_checks": ["A threshold is the least energy that an electron has to bring for the parts at rest, with no barrier or resonance calculated, and a negative one means that the step gives out energy. Single points in PySCF, in a triple-zeta basis with diffuse functions (quadruple zeta for CCSD(T)), on ωB97X-D3(BJ) structures, with a shared spin–orbit shift and, unless the value is vertical, zero-point energy. A member may never have been made. Each ion has the lowest form that any start reached. Other isomers weren't searched for, and may lie lower. Thresholds of attachment aren't checked against measurements."], "members": [{"member": "e⁻ + SbF2Cl → SbF2⁻ + Cl", "ωB97M-V": 2.19, "PBE0-D3(BJ)": 2.27, "r²SCAN-D4": 2.39, "B2GP-PLYP-D3(BJ)": 2.23, "CCSD(T)": 2.22}, {"member": "e⁻ + SbFCl2 → SbFCl⁻ + Cl", "note": "The methods disagree on the spin of SbFCl⁻: the triplet is lower in r²SCAN-D4, by up to 0.03 eV. The relaxed SbFCl⁻ is taken as the singlet in every method.", "ωB97M-V": 1.81, "PBE0-D3(BJ)": 1.9, "r²SCAN-D4": 2.01, "B2GP-PLYP-D3(BJ)": 1.85, "CCSD(T)": 1.83}], "agreement": {"margin": 0.05, "all methods": {"on_each_member's_sign": {"agree": 2, "disagree": 0}, "on_each_pair's_order": {"agree": 1, "disagree": 0}}, "PBE0-D3(BJ) against ωB97M-V": {"on_each_member's_sign": {"agree": 2, "disagree": 0}, "on_each_pair's_order": {"agree": 1, "disagree": 0}, "mean_difference": 0.085, "mean_absolute_difference_as_percent_of_the_mean_size": 4.2, "mean_absolute_difference_in_changes_between_members_as_percent_of_their_mean_size": 2.6}, "r²SCAN-D4 against ωB97M-V": {"on_each_member's_sign": {"agree": 2, "disagree": 0}, "on_each_pair's_order": {"agree": 1, "disagree": 0}, "mean_difference": 0.2, "mean_absolute_difference_as_percent_of_the_mean_size": 10.0, "mean_absolute_difference_in_changes_between_members_as_percent_of_their_mean_size": 0.0}, "B2GP-PLYP-D3(BJ) against ωB97M-V": {"on_each_member's_sign": {"agree": 2, "disagree": 0}, "on_each_pair's_order": {"agree": 1, "disagree": 0}, "mean_difference": 0.04, "mean_absolute_difference_as_percent_of_the_mean_size": 2.0, "mean_absolute_difference_in_changes_between_members_as_percent_of_their_mean_size": 0.0}, "CCSD(T) against ωB97M-V": {"on_each_member's_sign": {"agree": 2, "disagree": 0}, "on_each_pair's_order": {"agree": 1, "disagree": 0}, "mean_difference": 0.025, "mean_absolute_difference_as_percent_of_the_mean_size": 1.3, "mean_absolute_difference_in_changes_between_members_as_percent_of_their_mean_size": 2.6}}}]}